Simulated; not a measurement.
{"formula": "PBr5", "space_group": "Pbcm", "property": "phonon spectrum", "method": {"name": "harmonic phonons by finite displacements in r²SCAN+rVV10", "program": "The DFT code for the forces and phonopy 4.13 for the interpolation, with our own scripts for the force constants and sums", "known_error": "In our tests of r²SCAN on insulators without moments, the highest optical frequency at Γ, without any longitudinal shift, was typically 1.3% from the measured one (91 crystals) and the entropy at 298 K 1.2% (62), with nine in ten within about 6 and 4%, but one soft polar mode was 30% too low."}, "notes": ["The force constants are from frozen waves at 8 distinct wavevectors, on a superlattice that is at least 11 Å across.", "The LO–TO splitting is from Born charges and ε∞ found by perturbation theory with r²SCAN.", "The optical frequencies at Γ are without the shift of the longitudinal modes.", "The sums over the modes are given whether or not the crystal survives to each temperature, and leave out anharmonicity and thermal expansion.", "An instability between the calculated wavevectors could be missed, as could a weak one to a uniform strain.", "The Debye temperature is that of a Debye spectrum with the same mean frequency, and can lie far from the usual one, which rests on the sound waves.", "A negative frequency is an imaginary one.", "Wavevectors q are in the reciprocal axes of the conventional cell.", "The remaining notes are on the crystal's structure and ground state.", "The gap of a halide in r²SCAN+rVV10 is typically 25 to 35% too narrow, by our tests."], "caution": "Some of these results are doubtful; see the notes after them.", "values": {"has_imaginary_modes": null, "highest_frequency_cm-1": 476, "optical_frequencies_at_gamma_cm-1": [21, 23, 26, 27, 27, 34, 41, 43, 44, 45, 47, 52, 54, 57, 58, 59, 62, 63, 64, 66, 66, 74, 74, 75, 76, 76, 76, 77, 79, 81, 86, 94, 101, 105, 111, 111, 116, 118, 118, 119, 121, 130, 132, 133, 134, 136, 139, 140, 142, 142, 152, 154, 158, 202, 209, 213, 220, 441, 444, 446, 447, 448, 448, 451, 453, 457, 461, 461, 467], "highest_longitudinal_frequency_at_gamma_cm-1": 470, "frequencies_at_zone_boundary_cm-1": {"q = (0, 1/2, 0)": [12, 12, 12, 12, 20, 20, 33, 33, 33, 33, 43, 43, 49, 49, 53, 53, 56, 56, 61, 61, 64, 64, 66, 66, 74, 74, 74, 74, 77, 77, 81, 81, 87, 87, 107, 107, 107, 107, 116, 116, 117, 117, 121, 121, 131, 131, 134, 134, 138, 138, 141, 141, 151, 151, 157, 157, 204, 204, 218, 218, 442, 442, 447, 447, 448, 448, 452, 452, 458, 458, 466, 466], "q = (0, 0, 1/2)": [19, 19, 23, 23, 27, 27, 28, 28, 36, 36, 43, 43, 47, 47, 48, 48, 58, 58, 61, 61, 64, 64, 70, 70, 74, 74, 74, 74, 78, 78, 81, 81, 89, 89, 94, 94, 112, 112, 114, 114, 118, 118, 119, 119, 135, 135, 136, 136, 139, 139, 142, 142, 153, 153, 153, 153, 210, 210, 210, 210, 442, 442, 443, 443, 446, 446, 454, 454, 459, 459, 466, 466], "q = (0, 1/2, 1/2)": [19, 19, 19, 19, 29, 29, 29, 29, 40, 40, 40, 40, 48, 48, 48, 48, 58, 58, 58, 58, 67, 67, 67, 67, 74, 74, 74, 74, 78, 78, 78, 78, 93, 93, 93, 93, 113, 113, 113, 113, 118, 118, 118, 118, 135, 135, 135, 135, 141, 141, 141, 141, 153, 153, 153, 153, 210, 210, 210, 210, 442, 442, 442, 442, 449, 449, 449, 449, 463, 463, 463, 463], "q = (1/2, 0, 1/2)": [24, 24, 31, 31, 36, 36, 37, 37, 42, 42, 43, 43, 48, 48, 53, 53, 57, 57, 61, 61, 65, 65, 65, 65, 73, 73, 74, 74, 77, 77, 80, 80, 83, 83, 92, 92, 105, 105, 107, 107, 112, 112, 112, 112, 137, 137, 138, 138, 140, 140, 144, 144, 150, 150, 152, 152, 202, 202, 206, 206, 445, 445, 449, 449, 451, 451, 452, 452, 468, 468, 470, 470], "q = (1/2, 0, 0)": [24, 26, 32, 33, 34, 34, 38, 39, 40, 42, 44, 44, 45, 50, 54, 54, 55, 55, 55, 56, 59, 60, 60, 66, 73, 75, 76, 77, 77, 78, 80, 82, 83, 85, 88, 99, 102, 103, 107, 109, 109, 111, 115, 115, 132, 135, 135, 137, 138, 139, 143, 145, 146, 148, 154, 158, 203, 204, 215, 222, 444, 446, 448, 450, 450, 453, 453, 454, 458, 462, 474, 476], "q = (1/2, 1/2, 0)": [26, 26, 28, 28, 39, 39, 39, 39, 39, 39, 44, 44, 47, 47, 54, 54, 55, 55, 56, 56, 58, 58, 64, 64, 73, 73, 76, 76, 78, 78, 82, 82, 85, 85, 94, 94, 104, 104, 105, 105, 113, 113, 113, 113, 133, 133, 137, 137, 138, 138, 145, 145, 145, 145, 157, 157, 203, 203, 218, 218, 445, 445, 448, 448, 452, 452, 454, 454, 460, 460, 475, 475], "q = (1/2, 1/2, 1/2)": [27, 27, 27, 27, 36, 36, 36, 36, 43, 43, 43, 43, 50, 50, 50, 50, 60, 60, 60, 60, 65, 65, 65, 65, 74, 74, 74, 74, 77, 77, 77, 77, 89, 89, 89, 89, 106, 106, 106, 106, 112, 112, 112, 112, 137, 137, 137, 137, 142, 142, 142, 142, 151, 151, 151, 151, 204, 204, 204, 204, 447, 447, 447, 447, 452, 452, 452, 452, 469, 469, 469, 469]}, "dispersion_cm-1": {"(ζ, 0, 0)": {"ζ = 0": [0, 0, 0, 21, 23, 26, 27, 27, 34, 41, 43, 45, 45, 47, 52, 54, 57, 58, 59, 63, 63, 65, 66, 66, 73, 74, 75, 76, 76, 77, 79, 80, 81, 86, 101, 105, 109, 111, 111, 116, 117, 119, 120, 121, 130, 132, 133, 134, 136, 139, 140, 142, 148, 152, 158, 158, 202, 209, 213, 220, 441, 444, 447, 448, 448, 449, 451, 453, 457, 461, 461, 470], "ζ = 1/4*": [-2, 14, 23, 26, 27, 31, 32, 36, 39, 40, 42, 44, 46, 51, 55, 56, 56, 57, 57, 59, 59, 63, 65, 65, 74, 74, 76, 76, 77, 77, 78, 78, 85, 85, 93, 103, 104, 110, 110, 110, 114, 116, 116, 118, 132, 133, 135, 136, 139, 139, 142, 143, 146, 147, 157, 158, 203, 207, 216, 217, 445, 447, 448, 448, 449, 451, 451, 453, 456, 461, 467, 473], "ζ = 1/2": [24, 26, 32, 33, 34, 34, 38, 39, 40, 42, 44, 44, 45, 50, 54, 54, 55, 55, 55, 56, 59, 60, 60, 66, 73, 75, 76, 77, 77, 78, 80, 82, 83, 85, 88, 99, 102, 103, 107, 109, 109, 111, 115, 115, 132, 135, 135, 137, 138, 139, 143, 145, 146, 148, 154, 158, 203, 204, 215, 222, 444, 446, 448, 450, 450, 453, 453, 454, 458, 462, 474, 476]}, "(0, ζ, 0)": {"ζ = 0": [0, 0, 0, 21, 24, 26, 27, 27, 34, 41, 43, 43, 45, 47, 52, 54, 57, 58, 59, 62, 63, 65, 66, 66, 73, 74, 75, 76, 76, 76, 77, 81, 84, 94, 101, 105, 110, 111, 111, 116, 117, 118, 119, 121, 130, 132, 133, 134, 136, 139, 142, 143, 150, 152, 155, 158, 202, 209, 213, 220, 441, 444, 446, 447, 448, 450, 451, 453, 457, 461, 463, 467], "ζ = 1/4*": [6, 6, 10, 18, 20, 25, 29, 30, 34, 38, 42, 45, 46, 49, 53, 55, 56, 57, 60, 62, 63, 65, 66, 66, 74, 74, 75, 75, 76, 77, 79, 81, 85, 91, 104, 105, 109, 109, 114, 117, 117, 118, 120, 121, 130, 131, 134, 134, 136, 139, 141, 142, 150, 152, 155, 158, 202, 207, 215, 219, 441, 443, 447, 447, 448, 449, 451, 452, 457, 460, 464, 467], "ζ = 1/2": [12, 12, 12, 12, 20, 20, 33, 33, 33, 33, 43, 43, 49, 49, 53, 53, 56, 56, 61, 61, 64, 64, 66, 66, 74, 74, 74, 74, 77, 77, 81, 81, 87, 87, 107, 107, 107, 107, 116, 116, 117, 117, 121, 121, 131, 131, 134, 134, 138, 138, 141, 141, 151, 151, 157, 157, 204, 204, 218, 218, 442, 442, 447, 447, 448, 448, 452, 452, 458, 458, 466, 466]}, "(0, 0, ζ)": {"ζ = 0": [0, 0, 0, 21, 23, 26, 27, 27, 34, 41, 43, 43, 45, 47, 52, 54, 58, 59, 59, 62, 63, 65, 66, 67, 74, 75, 76, 76, 76, 77, 79, 81, 86, 94, 99, 101, 105, 111, 111, 116, 117, 118, 119, 121, 130, 132, 133, 136, 139, 140, 142, 143, 145, 152, 155, 158, 202, 209, 213, 220, 441, 444, 446, 447, 448, 451, 453, 453, 457, 461, 461, 467], "ζ = 1/4*": [6, 13, 17, 21, 24, 27, 29, 30, 38, 39, 42, 45, 46, 46, 50, 50, 57, 59, 59, 61, 64, 66, 67, 68, 71, 75, 75, 75, 76, 80, 80, 82, 87, 94, 96, 99, 107, 112, 112, 116, 117, 118, 119, 120, 133, 134, 134, 136, 139, 139, 141, 143, 149, 152, 153, 156, 204, 209, 212, 217, 441, 443, 444, 446, 447, 448, 453, 454, 460, 460, 462, 467], "ζ = 1/2": [19, 19, 23, 23, 27, 27, 28, 28, 36, 36, 43, 43, 47, 47, 48, 48, 58, 58, 61, 61, 64, 64, 70, 70, 74, 74, 74, 74, 78, 78, 81, 81, 89, 89, 94, 94, 112, 112, 114, 114, 118, 118, 119, 119, 135, 135, 136, 136, 139, 139, 142, 142, 153, 153, 153, 153, 210, 210, 210, 210, 442, 442, 443, 443, 446, 446, 454, 454, 459, 459, 466, 466]}}, "density_of_states": {"bin_width_cm-1": 25, "percent_of_modes": [4, 15, 17, 13, 12, 13, 3, 0, 6, 0, 0, 0, 0, 0, 0, 0, 0, 7, 10, 0]}, "mean_frequency_cm-1": 152, "mean_frequency_by_element_cm-1": {"P": 396, "Br": 103}, "debye_temperature_of_the_mean_frequency_K": 291, "widest_gap_cm-1": 219, "branch_groups": [{"branches": 44, "range_cm-1": [0, 121], "kinetic_energy_percent": {"Br": 97}}, {"branches": 12, "range_cm-1": [130, 159], "kinetic_energy_percent": {"Br": 95}}, {"branches": 4, "range_cm-1": [202, 222], "kinetic_energy_percent": {"Br": 100}}, {"branches": 12, "range_cm-1": [441, 476], "kinetic_energy_percent": {"P": 85, "Br": 15}}], "zero_point_energy_meV_per_atom": 28.2, "vibrational_free_energy_meV_per_atom": {"50 K": 26, "100 K": 18, "200 K": -11, "298 K": -51, "600 K": -215, "1000 K": -492}, "vibrational_entropy_J_per_K_mol_atoms": {"50 K": 9.9, "100 K": 20.5, "200 K": 34.3, "298 K": 43.3, "600 K": 60.0, "1000 K": 72.6}, "isochoric_heat_capacity_J_per_K_mol_atoms": {"50 K": 12.4, "100 K": 17.9, "200 K": 21.7, "298 K": 23.2, "600 K": 24.4, "1000 K": 24.8}, "isochoric_specific_heat_at_298_K_J_per_g_K": 0.323, "mean_on_site_force_constant_N_per_m": {"P": 320, "Br": 80}, "rms_displacement_along_one_axis_at_298_K_Å": null, "rms_displacement_along_one_axis_at_0_K_Å": null, "rms_displacement_by_axis_at_298_K_Å": null}, "measured": ["Measured: highest zone-centre phonon 474 cm⁻¹ (Raman spectroscopy)."], "structure": {"cell": {"a": 5.62, "b": 17.193, "c": 8.104}, "sites": [["P", "4d", 0.0317, 0.1365, 0.25], ["Br", "4d", 0.1658, 0.7464, 0.25], ["Br", "4d", 0.2154, 0.5398, 0.25], ["Br", "4d", 0.3914, 0.9076, 0.25], ["Br", "8e", 0.2594, 0.1289, 0.0324]], "relaxed_in": "r²SCAN+rVV10", "starting_structure": "a measured one from the Crystallography Open Database"}, "ground_state": {"method": "r²SCAN+rVV10", "program": "dft", "energy_above_hull_meV_per_atom": 0, "magnetic_order": "none"}, "notes_on_the_results": {"notes": ["No mode is imaginary at the wavevectors that were calculated. Between them the interpolation dips to 9i cm⁻¹ in a few modes, which is probably its own error. Calculated directly at q = (1/5, 1/5, 0), where it gave 9i, the lowest mode is 12 cm⁻¹.", "The zone's boundary is listed only where a wave doubles the cell. The softest mode there has 92% of its kinetic energy on Br, and moves the atoms mostly along a.", "The displacements are unsettled and may be far off, and the sums at 50 to 200 K are less sure than the rest, since they rest on the longest waves, which the interpolation makes too soft.", "A mode at Γ or on the zone's boundary is too soft, beside the calculation's noise, to be sure of its frequency or that it's real.", "The dispersion's lines are in the reciprocal axes of the conventional cell, and run from Γ up to the wave that doubles the primitive cell. A point with * is interpolated, which is least sure for the lowest branches, and can make a real mode imaginary. At ζ = 0 the longitudinal modes have their shift for that direction. Here the interpolation may well make the lowest modes too soft.", "The remaining notes are on the crystal's structure and ground state.", "Learned potentials relaxed some other structures of this formula and put them higher, and DFT didn't calculate them, so one may still be lower."]}, "run_times": {"this_property": ["r²SCAN+rVV10 single point, 115 runs: from 12 s (24 atoms, 40 k-points) to 1.7 min (120 atoms, 8 k-points) on 16 vCPUs (AMD EPYC), summing to 75 min.", "r²SCAN DFPT permittivity and Born charges with their ground state (24 atoms, 24 k-points, further k-points of its own for the field's response): 39 s on 16 vCPUs (AMD EPYC).", "phonopy, phonon spectrum and thermal properties from given force constants (24 atoms): 4 s on 4 vCPUs (AMD EPYC).", "phonopy, phonon density of states from given force constants (24 atoms): 2 s on 4 vCPUs (AMD EPYC).", "phonopy, phonon dispersion from given force constants (24 atoms): 2 s on 4 vCPUs (AMD EPYC).", "Together these used 20 vCPU-hours."]}}